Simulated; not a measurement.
{"property": "XPS core-level shifts at a defect", "host": "α-Al₂O₃", "formula": "Al2O3", "space_group": "R-3c", "defect": "As on a site of O", "symbol": "As_O(+1)", "charge": 1, "series": ["Core-level shifts of As in α-Al₂O₃", "Core-level shifts of the host's atoms around a guest on a site of O in α-Al₂O₃"], "method": "Every value is calculated by DFT, and not measured, in the plane-wave PAW program VASP 6.6.1. The cell has 190 sites, on a lattice from r²SCAN in our DFT code, with one mean-value k-point, a cutoff of 410 eV and the PAW files Al_GW, As_GW and O. The start is the lowest state of this charge in an earlier search of many sites, shapes and spins, in r²SCAN and HSE06. Its relaxation is in the meta-GGA r²SCAN, as a closed shell. That state's bonds, charges and core levels are used to choose at most three atoms, within 5.5 Å of the defect. On that structure, r²SCAN, the screened hybrid HSE06 and the GGA PBEsol give each one's binding energy as the difference of two total energies (ΔSCF), without and with a whole core hole. Its electron leaves the cell, the valence electrons relax, and the atoms and the other core electrons are held. The hole has no spin, and there is no spin–orbit coupling. Such an energy holds a constant of the PAW file, so only its shift is given, from a reference in the same supercell. Our own code aligns each cell with the perfect one by its far atoms' core levels, and takes out the potential of a charged defect's images, as Kumagai and Oba's point charges (Phys. Rev. B 89, 195205) in the crystal's calculated static permittivity. Bader charges are from critic2, with the smooth valence density summed in the whole density's basins, so they can differ from all-electron ones. The warm-ups start from neutral atoms' density, which in a charged cell draws a harmless warning from VASP's mixer (BRMIX).", "definitions": "A positive shift is to a higher binding energy. It's that between two peaks of one sample, with one Fermi level, in the limit of few defects. A defect that moves the Fermi level also moves all the peaks together, which isn't counted. A charged defect's own potential is counted, with no screening by free carriers or by a nearby defect of the other sign. The initial-state part is from the Kohn–Sham core level in the ground state, and the screening part is the rest, which is negative where the electrons screen the hole better than at the reference. The final state is the one that an SCF with a closed shell reached, and there are no satellites, widths or intensities. Few atoms lie beside a dilute defect, so a shift doesn't show that its peak could be seen. A small v is a vacancy.", "lab_check": "This method missed its lab check, whose mark was a mean miss of 25%. On 36 shifts of a host's atom with one or two known bonds changed, r²SCAN's mean miss was 0.63 eV, or 56% of the measured shifts' mean size (59% in HSE06 and 52% in PBEsol). Of the 34 that were measured at 0.3 eV or more, it gave 33 the right sign and 1 almost no shift, but it gave the smaller shift of Si–H in silicon the wrong sign. All are lines of O, C, Si, Ge or As, so no metal's line was checked, and none was measured at a lone defect in a bulk crystal. They are of the same bond at a surface, at an interface or in a film, where its strain, screening and charge differ. Our shift was too large in 13 of the 14 where our defect was charged (mostly O–H), and too small in 15 of the 22 where it was neutral. On 6 shifts between two forms of a guest, mostly in heavily doped or implanted samples, r²SCAN's mean miss was 2.55 eV (89%), with every sign right. Most of that miss is from two shifts in SiO₂ between forms of opposite charge, which it made about 2.5 times too large.", "known_error": "In our tests in r²SCAN, a cell about twice as large moved 35 shifts at 16 charged defects by a mean 0.02 eV (1.5% of their mean size) and at most 0.08, and 12 shifts at 6 neutral ones by a mean 0.04 eV (6%) and at most 0.15, at a deep defect in silicon. A cutoff of 600 eV with harder PAW files for the light elements moved 20 shifts by a mean 0.01 eV (0.7%). Like atoms' core levels in the perfect cells differ by up to 0.04 eV, and mostly by under 0.01, so a shift of under 0.1 eV means little. Searching 47 defects again, with three times the random moves, found a state that was over 0.1 eV lower at 5 of their 154 stable charges (3%), all in oxides.", "notes": ["This PAW file for As freezes the shallow 3d shell that holds the hole, which can put its shifts off, above all beside O or F. ", "In our tests on a few gas molecules, the frozen core of this PAW file for Al put two Al 2p shifts a mean 0.15 eV (12%) off all-electron ΔSCF's in PySCF."], "lines": [{"line": "As 3d", "atom": "As1", "which": "the defect's own As", "neighbours_in_r²SCAN": "1 O at 1.98 Å and 3 Al at 2.21 to 2.27 Å", "Bader_charge_in_r²SCAN_e": -0.88, "against": "the line of As_Al(+2) in the same crystal", "shift_eV": {"r²SCAN": -5.3, "HSE06": -5.22, "PBEsol": -4.85}, "agreement_between_methods": "The three methods agree on the sign. They span 0.45 eV, or 9% of their mean size.", "parts_in_r²SCAN_eV": {"initial_state": -5.65, "screening": 0.35}, "alignment_and_images_included_in_r²SCAN_eV": -0.3, "reference_sites_in_r²SCAN": [{"neighbours": "6 O at 1.80 to 1.89 Å", "Bader_charge_e": 2.73}]}, {"line": "Al 2p", "atom": "Al3", "which": "the Al whose bonds the defect changes most, or one of several such, which is on or near a site of its own, 2.2 Å from the nearest part of the defect", "neighbours_in_r²SCAN": "4 O at 1.73 to 2.21 Å and 1 As at 2.21 Å", "Bader_charge_in_r²SCAN_e": 2.42, "against": "the line of Al in the perfect crystal", "shift_eV": {"r²SCAN": -0.4, "HSE06": -0.37, "PBEsol": -0.34}, "agreement_between_methods": "The three methods agree on the sign. They span 0.06 eV, or 16% of their mean size.", "parts_in_r²SCAN_eV": {"initial_state": -0.06, "screening": -0.34}, "alignment_and_images_included_in_r²SCAN_eV": 0.4, "reference_sites_in_r²SCAN": [{"neighbours": "6 O at 1.86 to 1.97 Å", "Bader_charge_e": 2.51}]}, {"line": "O 1s", "atom": "O2", "which": "the O whose bonds the defect changes most, or one of several such, which is on or near a site of its own, 2.0 Å from the nearest part of the defect", "neighbours_in_r²SCAN": "3 Al at 1.87 to 2.16 Å and 1 As at 1.98 Å", "Bader_charge_in_r²SCAN_e": -1.47, "against": "the line of O in the perfect crystal", "shift_eV": {"r²SCAN": 0.66, "HSE06": 0.68, "PBEsol": 0.64}, "agreement_between_methods": "The three methods agree on the sign. They span 0.04 eV, or 6% of their mean size.", "parts_in_r²SCAN_eV": {"initial_state": 1.5, "screening": -0.84}, "alignment_and_images_included_in_r²SCAN_eV": 0.4, "reference_sites_in_r²SCAN": [{"neighbours": "4 Al at 1.86 to 1.97 Å", "Bader_charge_e": -1.67}]}], "structure_in_r²SCAN": {"shape": "One As lies 0.64 Å from a 4-fold site of O, with 1 O at 1.98 Å and 3 Al at 2.21 to 2.27 Å. Of the host's other atoms, these have drawn together: Al–Al from 3.22 to 2.61 Å, O–Al from 3.22 to 2.21 Å and Al–Al from 3.50 to 2.85 Å. Of the host's other atoms, these have drawn apart: Al–O from 1.97 to 2.94 Å and Al–O from 1.97 to 2.63 Å.", "largest_force_eV_per_Å": 0.03, "triplet_above_the_closed_shell_at_this_structure_and_k_point_eV": 1.86, "nearest_and_most_shifted_atoms": {"columns": "atom, x, y and z (Å from the defect's middle), Bader charge (e), and initial-state shift (eV; Al 2p, As 3d and O 1s) from its own site in the perfect crystal, or for one of the defect's own atoms from its reference", "rows": ["As1 0.000 0.000 0.000 -0.88 -5.65", "O2 -1.143 0.144 1.616 -1.47 +1.50", "Al3 -0.984 -1.975 0.065 +2.42 -0.06", "Al4 -0.635 1.662 -1.389 +2.45 -0.14", "Al5 2.007 0.005 1.071 +2.47 -0.25", "O6 1.150 -1.308 1.982 -1.64 -0.79", "O7 1.229 1.617 1.787 -1.67 +0.29", "Al8 2.030 0.160 -1.787 +2.49 +0.61", "O9 -2.282 1.429 -0.507 -1.67 +0.25", "O10 -2.441 -1.222 -0.492 -1.69 +0.55", "O11 2.665 -1.166 -0.413 -1.67 +0.38", "O12 -1.283 0.251 -2.655 -1.68 +0.33", "O13 2.654 1.356 -0.447 -1.67 +0.34", "O14 1.132 -1.313 -2.472 -1.66 +0.66", "O15 0.333 -2.985 -0.442 -1.68 +0.51", "Al16 -2.928 0.158 0.840 +2.51 +0.64", "O17 -1.183 -2.606 1.721 -1.68 +0.93", "Al18 -0.370 -4.198 0.957 +2.50 +0.62", "O19 -1.923 -3.919 -0.420 -1.69 +0.89"]}, "references": {"As_Al(+2)": "One As lies on a 6-fold site of Al, with 6 O at 1.80 to 1.89 Å."}, "primitive_cell_Å": ["-4.7596 0.0000 0.0000", "2.3798 -4.1219 0.0000", "-2.3798 1.3740 4.3321"], "supercell_matrix": [[-2, -3, -1], [0, 2, -1], [3, 0, -1]], "nearest_image_Å": 12.7}, "run_times": ["r²SCAN relaxation in VASP, with core levels and a triplet's single point, 2 runs (190 atoms): 504 to 783 s each on 16 vCPUs (AMD EPYC, Intel Xeon).", "r²SCAN relaxation of the perfect cell in VASP, with core levels and Bader charges (190 atoms): 284 s on 16 vCPUs (AMD EPYC).", "r²SCAN single point in VASP, and its Bader charges in critic2, 3 runs (190 atoms): 196 to 226 s each on 16 vCPUs (AMD EPYC, Intel Xeon).", "r²SCAN single points without a core hole and with each, in VASP, from a semilocal warm-up, 4 runs (190 atoms): 274 to 528 s each on 16 vCPUs (AMD EPYC, Intel Xeon).", "HSE06 single point without a core hole, in VASP, from a semilocal warm-up, 3 runs (190 atoms): 912 to 1,144 s each on 16 vCPUs (AMD EPYC).", "HSE06 single point with a core hole, in VASP, from a semilocal warm-up, 6 runs (190 atoms): 921 to 1,353 s each on 16 vCPUs (AMD EPYC, Intel Xeon).", "PBEsol single points without a core hole and with each, in VASP, from a semilocal warm-up, 4 runs (190 atoms): 173 to 352 s each on 16 vCPUs (AMD EPYC, Intel Xeon).", "PBEsol single point without a core hole, in VASP, from a semilocal warm-up (190 atoms): 63 s on 16 vCPUs (Intel Xeon)."]}